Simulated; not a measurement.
{"formula": "La6In2ON", "space_group": "Fm-3m", "property": "plasma frequency and Fermi velocity", "method": {"name": "r²SCAN+rVV10", "program": "The DFT code and BoltzTraP2 26.3.1", "known_error": "In our tests on 28 metals, its plasma frequencies missed the measured ones by 13% in the median and were mostly too high, most of all in the magnets Fe and FeSn, at 1.7 and 2.6 times the measured."}, "notes": ["BoltzTraP2 interpolated the bands from 9880 irreducible k-points. The sums over the Fermi surface are at 300 K, without spin–orbit coupling. The plasma frequency is Drude's, unscreened. All electrons are taken to have one mean free path λ, which isn't calculated. Correlations that make electrons heavier are left out."], "values": {"plasma_frequency_eV": 3.12, "rms_fermi_velocity_1e5_m_per_s": 4.76, "resistivity_times_mean_free_path_1e-16_ohm_m2": 25.1}, "structure": {"cell": {"a": 10.176}, "sites": [["La", "24e", 0.252, 0, 0], ["In", "8c", 0.25, 0.25, 0.25], ["O", "4a", 0, 0, 0], ["N", "4b", 0.5, 0.5, 0.5]], "relaxed_in": "r²SCAN+rVV10", "starting_structure": "a calculated one from the Open Quantum Materials Database"}, "ground_state": {"method": "r²SCAN+rVV10", "program": "dft", "energy_above_hull_meV_per_atom": 0, "magnetic_order": "none"}, "notes_on_the_results": {"notes": ["On their own k-mesh, these sums have 0.43 states per eV and atom at the Fermi level."]}, "run_times": {"this_property": ["r²SCAN+rVV10 single point with band energies, 2 runs (10 atoms, 6×6×6 k-mesh): 17 s (bands at 20 k-points) and 21 s (bands at 35 k-points) on 4 vCPUs (AMD EPYC).", "r²SCAN+rVV10 single point with band energies, 17 runs (10 atoms, 6×6×6 k-mesh): from 9 s (bands at 84 k-points) to 1.9 min (bands at 2,470 k-points) on 16 vCPUs (AMD EPYC), summing to 15 min.", "BoltzTraP2, band interpolation and Boltzmann transport, 6 runs (10 atoms, 6 bands): from 4 s (20 irreducible k-points) to 31 s (1,330 irreducible k-points) on 4 vCPUs (AMD EPYC), summing to 57 s.", "BoltzTraP2, band interpolation and Boltzmann transport, 2 runs (10 atoms, 6 bands): 2.4 min (3,654 irreducible k-points) and 19 min (9,880 irreducible k-points) on 32 vCPUs.", "Together these used 15 vCPU-hours."]}}